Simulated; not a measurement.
{"formula": "Ba2AmTiO6", "space_group": "Fm-3m", "property": "relaxed structure and formation energy", "method": {"name": "r²SCAN", "program": "dft", "known_error": "On compounds of Pa to Cm in our tests, with or without rVV10, it missed over 50 measured formation enthalpies by 0.07 to 0.08 eV per atom and 147 volumes by 2.2% on average."}, "notes": ["DFT took every step of the relaxation. No distortion of lower symmetry was looked for, except any that an order of spins or orbitals brings, so the crystal may be unstable against one.", "The values with spin–orbit coupling rest on a further run, with no atom moved and the spins started along c. All the others leave it out. With Pa to Cm we haven't tested the coupling's effect on the formation energy against measurement, and it can differ much between functionals and between programs.", "The hull is built from a list of measured and predicted phases of these elements, in the same method. Most of those were relaxed by a learned potential and then loosely by DFT, which in a few left the potential's cell as it was.", "In our tests the cohesive energies of 22 transition metals missed by 0.4 eV per atom on average, and a compound carries its elements' errors in proportion.", "In our tests the cohesive energies of Th to Cm missed by up to 1 eV per atom.", "The density takes Am's mass number as 243.", "Our list of phases has no other structure of this formula, so none was compared.", "Nearly all the compounds of Am from which the hull is built are copies of like elements' compounds, so a missing competing phase is likelier than usual.", "A partly filled 5f shell has several states in r²SCAN, and a calculation can end in one that is up to 0.1 eV per atom above the lowest, with another gap and another ranking of the magnetic orders. In our tests against measurement, r²SCAN bound trivalent americium too weakly, by about 0.8 eV for each Am atom, and tetravalent by 0.4. So it can make americium divalent where it really isn't.", "The moments on americium are the spins alone, without the orbital moment, which opposes the spin and is usually as large or larger. The real moments on americium, and their order, may be quite different, or they may vanish.", "Americium has no stable isotope, so this crystal is radioactive.", "Its gap is called direct or indirect in the zone of the magnetic cell, which is twice as large as the crystal's primitive cell and folds its bands. r²SCAN puts the filled 5f levels of americium too high and the empty ones too low, so the real gap may be much wider than r²SCAN's, as it was by 1.5 to 2 eV in our tests of three dioxides.", "r²SCAN can choose the wrong magnetic order, or give one to a crystal that really has none."], "structure": {"cell": {"a": 8.375}, "sites": [["Ba", "8c", 0.25, 0.25, 0.25], ["Am", "4a", 0, 0, 0], ["Ti", "4b", 0.5, 0.5, 0.5], ["O", "24e", 0.2638, 0, 0]], "relaxed_in": "r²SCAN", "before_relaxation": {"source": "a guess, made by putting other elements into another crystal's structure, with its cell estimated from like compounds, by learned potentials and a fit to DFT's volumes", "space_group": "Fm-3m", "cell": {"a": 8.364}, "sites": [["Ba", "8c", 0.25, 0.25, 0.25], ["Am", "4a", 0, 0, 0], ["Ti", "4b", 0.5, 0.5, 0.5], ["O", "24e", 0.2629, 0, 0]]}}, "values": {"formation_energy_eV_per_atom": -3.22, "energy_above_hull_meV_per_atom": 25, "cohesive_energy_eV_per_atom": 6.03, "band_gap_eV": 0.97, "gap_is_direct": false, "least_direct_gap_eV": 1.07, "density_g_per_cm3": 7.48, "volume_Å3_per_atom": 14.69, "magnetic_order": "antiferromagnetic", "kind_of_order_is_decided_in_this_method": true, "net_moment_μB_per_formula_unit": 0.0, "formation_energy_with_spin_orbit_eV_per_atom": -3.262, "band_gap_with_spin_orbit_eV": 0.9, "dimensions_of_bonding": 3, "is_polar": false, "nearest_neighbours_Å": {"Ti–O": 1.98, "Am–O": 2.21, "Ba–O": 2.96}, "neighbours": {"Ba": "12 O at 2.96 Å [BaO₁₂ cuboctahedron]", "Am": "6 O at 2.21 Å [AmO₆ octahedron]", "Ti": "6 O at 1.98 Å [TiO₆ octahedron]", "O": "1 Ti at 1.98 Å, 1 Am at 2.21 Å and 4 Ba at 2.96 Å"}, "shortest_distances_of_other_pairs_Å": {"Ba–Am": 3.63, "Ba–Ti": 3.63}, "lowest_mixture_of_other_formulas": [{"formula": "BaAmO3", "space_group": "R-3c", "share_of_atoms": 0.5, "formation_energy_eV_per_atom": -3.08, "structure_is_by_analogy": true}, {"formula": "BaTiO3", "space_group": "R3m", "share_of_atoms": 0.5, "formation_energy_eV_per_atom": -3.408, "structure_is_from": "the Materials Project"}], "energy_above_that_mixture_meV_per_atom": 25}, "notes_on_the_results": {"notes": ["Through its 12 O, Ba shares faces with 6 Ba, 4 Am and 4 Ti, and corners with 12 Ba. Through its 6 O, Am shares faces with 8 Ba, and corners with 6 Ti. Through its 6 O, Ti shares faces with 8 Ba, and corners with 6 Am.", "The formation energy is relative to bcc Ba, distorted double hcp Am (antiferromagnetic in r²SCAN, unlike the real metal), ω-Ti (lower in r²SCAN than its usual form) and O₂ molecules.", "The relaxed crystal is itself among the listed phases, one built by analogy with a form of Ba₂PuTiO₆.", "A distortion to a lower symmetry strains the crystal by up to 1.4% and shifts atoms by up to 0.04 Å, which is averaged out in the structure that is given. Before that averaging, Am has 6 O (4 at 2.17 and 2 at 2.28 Å)."]}, "run_times": {"relaxation_and_ground_state": ["r²SCAN single point, 14 runs (spin-polarised): from 6 s (10 atoms, 4×4×4 k-mesh) to 31 s (20 atoms, 108 k-points, light settings) on 4 vCPUs (Intel Xeon), summing to 3.8 min.", "r²SCAN single point, 4 runs (20 atoms, spin-polarised): from 5 s (108 k-points, light settings) to 73 s (294 k-points) on 16 vCPUs, summing to 2.2 min.", "r²SCAN relaxation, 3 runs (spin-polarised): from 20 s (10 atoms, 7×7×7 k-mesh, 6 steps) to 92 s (20 atoms, 150 k-points, 7 steps) on 16 vCPUs (Intel Xeon), summing to 2.2 min.", "r²SCAN single point with band energies, 4 runs (20 atoms, spin-polarised): from 27 s (50 k-points, bands at 12 k-points) to 83 s (147 k-points, bands at 150 k-points) on 16 vCPUs (Intel Xeon), summing to 3.2 min.", "r²SCAN+SOC single point with band energies (20 atoms, 50 k-points, bands at 12 k-points): 3.7 min on 16 vCPUs (Intel Xeon).", "Together these used 3.3 vCPU-hours."]}}